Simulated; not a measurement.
{"formula": "Mg2IrAl3", "space_group": "P6_3/mmc", "property": "orbital make-up of the electronic states", "method": {"name": "r²SCAN, with Löwdin's projections of the states", "program": "our DFT code", "known_error": "In our tests on 61 crystals, our DFT code and VASP agreed within 0.05 eV on a centre and 1 point on a share nine times in ten, but another choice of orbitals often changes a share by 10 to 60% of itself, and typically moves a centre by 0.1 eV, or by 0.3 for an early metal's d and 0.7 for a metal's p."}, "notes": ["Our DFT code projects the states on free atoms' orbitals, made orthogonal by Löwdin's method, and our own script averages over energy, so counts and shares are approximate.", "A shell's centre is the mean energy of the middle 80% of its filled states, over all its element's atoms, and its marks are the means around their 10% and 90% points. Its count includes its share of the bonds, so a formally empty shell has one too.", "Energies are from the Fermi level, and states are counted down to −12 eV, or −17 for Al 3p. A shell may have gaps between its marks, so its centre is a mean and needn't be a level. Weight in a distant band can pull a mark far out, and the centre too.", "Densities of states are of both spins, and are converged to about 5%, except beside narrow peaks and in dips. Those at the Fermi level are averaged over about 0.1 eV, so beside a steep edge they take in its tail.", "The rest of the states lies in shells that aren't named, such as most elements' outer s, or in no orbital, as between the atoms. Most metals' empty p shells aren't projected on, so their neighbours' counts and shares take in part of that weight.", "These states are calculated without spin–orbit coupling, which would split Ir 5d."], "structure": {"cell": {"a": 5.222, "c": 8.443}, "sites": [["Mg", "4f", "1/3", "2/3", 0.056], ["Ir", "2a", 0, 0, 0], ["Al", "6h", 0.8353, 0.6706, 0.25]], "relaxed_in": "r²SCAN", "starting_structure": "a calculated one from the Alexandria database"}, "values": {"filled_shells": {"Ir 5d": {"electrons_per_atom": 8.4, "centre_eV": -2.97, "lower_mark_eV": -4.8, "upper_mark_eV": -1.4}, "Al 3p": {"electrons_per_atom": 2.7, "centre_eV": -3.73, "lower_mark_eV": -7.6, "upper_mark_eV": -0.6}}, "states_at_the_fermi_level_per_eV_per_atom": 0.41, "mean_states_per_eV_per_atom_in_ranges_from_the_fermi_level": {"−1.5 to 0 eV": 0.36, "−0.3 to 0 eV": 0.46, "0 to 0.3 eV": 0.29, "0 to 1.5 eV": 0.24}, "shares_at_the_fermi_level_percent": {"Al 3p": 59, "Ir 5d": 18, "the rest": 23}, "states_at_the_fermi_level_per_eV_per_atom_of_its_element": {"Ir 5d": 0.44, "Al 3p": 0.48}}, "ground_state": {"method": "r²SCAN", "program": "our DFT code", "energy_above_hull_meV_per_atom": 12, "magnetic_order": "none"}, "notes_on_the_results": {"notes": ["Within 1.5 eV of the Fermi level the density of states, per eV and atom and averaged over about 0.1 eV, is highest (0.48) at −0.40 eV. It stays above half of that from −0.78 to +0.72 eV. Within 1.5 eV of the Fermi level it is lowest (0.18) at +1.20 eV."]}, "run_times": {"this_property": ["Our DFT code, r²SCAN single point with density of states (12 atoms, 320 k-points, 1,800-point k-mesh for the density of states): 10 s on 16 vCPUs (AMD EPYC)."]}}